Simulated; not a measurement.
{"formula": "NaCrHf2F11", "space_group": "P-1", "property": "electric field gradients and quadrupole couplings", "method": {"name": "r²SCAN+U (U = 1 eV on Cr)", "program": "dft", "known_error": "In our tests on 74 crystals, none a known magnet or with a U, 83 quadrupole couplings lay typically 10% from the measured ones, but small ones can be far off, and in four salts with nearly degenerate d orbitals Fe's Mössbauer splittings were mostly 1.6 to 3 times too large."}, "notes": ["The gradients are for atoms at rest. Vzz is the tensor's principal value of largest size. A coupling is the size of eQVzz/h, for the isotope's tabulated quadrupole moment Q (Stone, IAEA, INDC(NDS)-0833, 2021). A site's number counts its element's sites in the structure's order.", "Spin–orbit coupling is left out, which can move the gradients at and beside Hf. In our tests it moved some heavy elements' by next to nothing, and Bi's in Bi₂Se₃ by over half.", "The gradients are those of the magnetic state, whose order, uneven filling of the orbitals or slight distortion can give a site a gradient or an asymmetry that the structure's symmetry forbids. Where it makes a site's atoms differ, the largest is given. An NQR line leaves out the hyperfine field of that order, which would split it.", "The remaining notes are on the crystal's structure and ground state.", "In our tests on five chlorides and bromides, the gap in r²SCAN with a U was up to 1.5 eV too narrow. We have tested no fluoride, whose gap may be several eV too narrow.", "r²SCAN+U can choose the wrong magnetic order, or give one to a crystal that really has none."], "caution": "The crystal's structure or ground state is in some doubt; see the notes after the results.", "values": {"sites": {"Na": {"Vzz_1e21_V_per_m2": 1.4, "asymmetry": 0.59, "Vzz_axis": "at 89° to its shortest bond (to F)", "isotope": "23Na", "quadrupole_coupling_size_MHz": 3.51, "highest_NQR_line_MHz": 1.86}, "Cr": {"Vzz_1e21_V_per_m2": -7.16, "asymmetry": 0.2, "isotope": "53Cr", "quadrupole_coupling_size_MHz": 26.0, "highest_NQR_line_MHz": 13.1}, "Hf": {"Vzz_1e21_V_per_m2": 18.7, "asymmetry": 0.3, "isotope": "177Hf", "quadrupole_coupling_size_MHz": 1520, "highest_NQR_line_MHz": 323}, "F1": {"Vzz_1e21_V_per_m2": 9.99, "asymmetry": 0.54}, "F2": {"Vzz_1e21_V_per_m2": 5.77, "asymmetry": 0.16}, "F3": {"Vzz_1e21_V_per_m2": 8.77, "asymmetry": 0.17}, "F4": {"Vzz_1e21_V_per_m2": 7.74, "asymmetry": 0.16}, "F5": {"Vzz_1e21_V_per_m2": 3.2, "asymmetry": 0.11}, "F6": {"Vzz_1e21_V_per_m2": 5.34, "asymmetry": 0.27}}}, "structure": {"cell": {"a": 5.518, "b": 5.833, "c": 7.686, "alpha": 111.09, "beta": 96.37, "gamma": 106.02}, "sites": [["Na", "1a", 0, 0, 0], ["Cr", "1g", 0, 0.5, 0.5], ["Hf", "2i", 0.4883, 0.2666, 0.7664], ["F", "1f", 0.5, 0, 0.5], ["F", "2i", 0.2047, 0.9375, 0.7237], ["F", "2i", 0.2561, 0.5163, 0.3396], ["F", "2i", 0.2151, 0.3785, 0.6533], ["F", "2i", 0.2361, 0.8123, 0.1118], ["F", "2i", 0.3532, 0.3378, 0.0238]], "relaxed_in": "r²SCAN+U (U = 1 eV on Cr)", "starting_structure": "a guess, made by putting other elements into another crystal's structure, and relaxing or resizing it with learned potentials"}, "ground_state": {"method": "r²SCAN+U", "program": "dft", "energy_above_hull_meV_per_atom": 5, "magnetic_order": "ferromagnetic", "kind_of_order_is_decided_in_this_method": false}, "notes_on_the_results": {"notes": ["The remaining notes are on the crystal's structure and ground state.", "The lowest calculated mixture of competing phases rests on the fitted energy of Cr, with which that metal's compounds are usually off by 0.1 eV for each of its atoms, and seldom by over 0.3. Alloys and other metal-rich compounds of Cr are left out in r²SCAN+U, and one of them might lower the mixture.", "The magnetic order is undecided, since the lowest states are too close to rank with confidence.", "The electrons with a U may settle in several states, and this is the lowest that a search found in this cell."]}, "run_times": {"this_property": ["r²SCAN+U single point with electric field gradients (15 atoms, 240 k-points, spin-polarised): 24 s on 16 vCPUs (AMD EPYC)."]}}